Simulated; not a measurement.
{"series": "infrared bands: elimination from an adsorbed fragment, as the reaction changes (crystal: Ge; face: (110); cover of the other sites: H; site: two bonded surface atoms)", "what_changes": "the reaction", "about": "These values are gathered from the members' own records, and the series may have further members that aren't given here. A pair of members is compared in the methods that have both. The methods disagree on it if two put it in opposite orders, each by more than any stated margin, and it's otherwise too close to tell if one is within that margin. Signs are counted likewise. A percentage is null where the mean size is within the margin. Agreement between methods doesn't show that they're right.", "quantities": [{"quantity": "the harmonic wavenumber of the mean M–H stretch of MH, after the step, in cm⁻¹", "methods_and_checks": ["Plane-wave PAW DFT on slabs in VASP 6.6.1, with each method's force constants at its own minimum, for the atoms around the named group alone. In the quantity's name, M stands for an added group's central atom, A for one of the face's own atoms other than C, N, O or a chalcogen, and Hal for a halogen. A mean is over r²SCAN+rVV10's modes of that motion, by our code's assignment, whatever their phase or intensity, so neither it nor a highest mode need be where a member's band peaks. The other methods' modes are matched to those. Anharmonicity, which these values lack, lowers a stretch of H by about 4%, or more if it's hydrogen-bonded. Against 31 measured bands of groups on semiconductors, r²SCAN+rVV10's wavenumbers (with anharmonicity for stretches of H, and otherwise harmonic) are a median 0.6% off, or 12 cm⁻¹, with 12 too high. 30 are within 6%, and the worst is 7% off. Of 23 differences of 20 cm⁻¹ or more between like bands, 23 have the right sign, and their median error is 30%. That passed our marks, which were a median of 2.5%, nine in ten within 6%, four signs in five, and differences to 50%."], "members": [{"member": "GeH₃* → GeH* + H₂(g), at two bonded surface atoms (Ge–GeH₃ and Ge–H)", "note": "Here it's the mean Ge–H stretch of GeH on two Ge. Its own record lists a doubt.", "r²SCAN+rVV10": 1912.0, "rev-vdW-DF2": 1812.0, "PBEsol": 1810.0}, {"member": "SiH₃* → SiH* + H₂(g), at two bonded surface atoms (Ge–SiH₃ and Ge–H)", "note": "Here it's the mean Si–H stretch of SiH on Ge.", "r²SCAN+rVV10": 2074.0, "rev-vdW-DF2": 1991.0, "PBEsol": 1996.0}], "agreement": {"margin": 10.0, "all methods": {"on_each_member's_sign": {"agree": 2, "disagree": 0}, "on_each_pair's_order": {"agree": 1, "disagree": 0}}, "rev-vdW-DF2 against r²SCAN+rVV10": {"on_each_member's_sign": {"agree": 2, "disagree": 0}, "on_each_pair's_order": {"agree": 1, "disagree": 0}, "mean_difference": -91.5, "mean_absolute_difference_as_percent_of_the_mean_size": 4.6, "mean_absolute_difference_in_changes_between_members_as_percent_of_their_mean_size": 10.5}, "PBEsol against r²SCAN+rVV10": {"on_each_member's_sign": {"agree": 2, "disagree": 0}, "on_each_pair's_order": {"agree": 1, "disagree": 0}, "mean_difference": -90.0, "mean_absolute_difference_as_percent_of_the_mean_size": 4.5, "mean_absolute_difference_in_changes_between_members_as_percent_of_their_mean_size": 14.8}}}]}